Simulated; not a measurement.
{"formula": "Sr5Ti2N6", "space_group": "C2/c", "property": "point defect", "of": {"defect": "Sr vacancy", "site": ["Sr", "8f", 0.0402, 0.2371, 0.0012]}, "method": {"name": "r²SCAN supercell at one k-point, searched from several starting structures in PBEsol, corrected for its size, and set against HSE06's band edges", "program": "VASP 6.6.1, with our DFT code for the band edges and the permittivity, our DFT code for the search for higher spins, and pydefect 0.10.1 for the correction"}, "notes": ["At a charge of 0 or above, the vacancy's holes can bond the anions around it in many ways. So further starting structures brought those anions together, or moved one towards the empty site. The most promising new structures, if any, were also relaxed in r²SCAN, and count where it finds them clearly lower. A still lower one isn't ruled out.", "N₂ is taken as no richer than at 1000 K and 1 bar, and all else is at 0 K.", "The remaining notes are on the crystal's structure and ground state.", "The gap in r²SCAN is typically 20 to 30% too narrow, by our tests."], "caution": "Some of these results are doubtful; see the notes after them.", "structure": {"cell": {"a": 10.581, "b": 6.826, "c": 13.593, "beta": 101.83}, "sites": [["Sr", "4e", 0, 0.1426, 0.25], ["Sr", "8f", 0.0402, 0.2371, 0.0012], ["Sr", "8f", 0.1559, 0.3812, 0.7213], ["Ti", "8f", 0.224, 0.3905, 0.4285], ["N", "8f", 0.0555, 0.4847, 0.3761], ["N", "8f", 0.1479, 0.0261, 0.6444], ["N", "8f", 0.2121, 0.1044, 0.4266]], "relaxed_in": "r²SCAN", "starting_structure": "a calculated one from the Materials Project"}, "values": {"host_band_gap_eV": 2.59, "stable_charges": null, "transition_levels": [{"charges": "+1/0", "above_valence_band_eV": null, "below_conduction_band_eV": null}, {"charges": "0/-2", "above_valence_band_eV": null, "below_conduction_band_eV": null}], "formation_energy_with_fermi_level_at_valence_band_top_eV": {"+1": 2.99, "0": null, "-2": 5.9}, "formation_energy_with_fermi_level_in_mid_gap_eV": null, "growth_for_these_energies": {"favours_the_defect": "most", "chemical_potentials_from_elements_at_0_K_eV": {"Sr": -0.6}, "in_equilibrium_with": ["the phases into which the crystal would decompose, in its place", "N₂ gas at 1000 K and 1 bar", "solid Sr₄TiN₄ from the Materials Project", "solid SrTiN₂ from the Materials Project"]}, "opposite_growth": {"chemical_potentials_from_elements_at_0_K_eV": {"Sr": -0.23}, "in_equilibrium_with": ["the phases into which the crystal would decompose, in its place", "solid Sr₄TiN₄ from the Materials Project", "solid SrTiN₂ from the Materials Project", "solid Sr₂N from the Materials Project"], "adds_to_formation_energy_eV": 0.37}, "unpaired_electrons": {"+1": 1, "0": 0, "-2": 0}}, "ground_state": {"method": "r²SCAN", "program": "our DFT code", "energy_above_hull_meV_per_atom": 35, "magnetic_order": "none"}, "notes_on_the_results": {"notes": ["Charges from +4 to −2 were calculated, in a supercell of 78 atoms whose images lie 10.6 Å apart. There, at one mean-value k-point, away from Γ, VASP relaxed 42 defect structures with PBEsol, and then, with r²SCAN, the best at each charge that the defect held. A relaxation stops, often at its first step in the second functional, once it is predicted to gain under 4 meV more in the first or 8 meV in the second, and that gain is counted. One that runs out of steps may have up to 50 meV left. The size correction (after Kumagai and Oba) uses a static permittivity of 15.0 to 19.2 by axis. Of three sites it is on the one that is lowest at a charge of −2, by 0.28 and 0.31 eV in PBEsol. Its other charges were started only there, and on another site its levels may differ.", "Aligned by the mean electrostatic potential, HSE06's valence-band top lies 0.44 eV below r²SCAN's, and its conduction-band bottom 0.11 eV above r²SCAN's, whose gap is 2.04 eV with the supercell's settings. Unless it is said below, a deep level stays put while those edges move, so its depth changes by that edge's shift.", "At a charge of −2, its 4 nearest N (at first 2.58 to 2.89 Å away) move about 0.25 Å outwards. At a charge of +1, with one unpaired electron and 68% of the atoms' spin on two N, one N atom nearby moves 1.5 Å, and then has 1 N at 1.31 Å, while one other N atom moves 1.3 Å towards the site.", "These energies put the crystal 20 meV per atom above its competing phases of other formulas, which is within the functional's error, so it is taken as level with them, which narrows the chemical potentials' range or fixes them.", "Where a closed shell's last filled and first empty orbitals lay close in energy and were at least partly localised, our DFT code relaxed it in r²SCAN both without spin and as a triplet. For the charge of +4, where they lay 0.08 eV apart, the triplet puts a hole into the valence band, and so isn't counted as a state of the defect; its total energy is 0.11 eV lower than the closed shell's. With the true, wider gap the defect might hold such a triplet, so the spin at +4 is unsure in r²SCAN. For the charge of +2, where they lay 0.23 eV apart, the triplet was then relaxed in VASP too, and there it lies 0.39 eV lower than the closed shell, and so takes its place. No state with opposed spins and no net moment was sought.", "The following capture's numbers are only for information, and aren't settled, since the energy of one of its two charges isn't. At a charge of +1 the defect can capture an electron from the conduction-band bottom, which frees 1.34 eV. The atoms then move, by 1.9 amu^½ Å in mass-weighted distance, and give 0.52 eV to phonons, so the emission peaks at 0.82 eV. Of that relaxation, 0.22 eV is the correction for the cell's size, mostly for the ions' polarisation beyond it. The motion and its forces are only those within the cell. By the forces that set off that motion, the phonons' mean energy is 74 meV, and so the Huang–Rhys factor is 7.0. That makes the band 0.46 eV wide at half its height in the cold, and 0.49 eV at 300 K. The two states' parabolas cross 0.32 eV up, which is the classical barrier to capture without light. Any error in HSE06's gap passes into these energies. This capture is at the level (+1/0), 1.25 eV above the valence-band top and 1.34 eV below the conduction-band bottom. That isn't among the levels above, since the state at a charge of 0 misses being stable by 0.28 eV where it comes nearest. In that state, one N atom nearby moves 1.5 Å, and then has 1 N at 1.37 Å, while one other N atom moves 1.3 Å towards the site.", "These further numbers aren't settled. A state at a charge of +2 isn't counted, since this method can't put a further, loosely held hole on the same footing as the trapped first one. If it is counted, then by r²SCAN's own states, at +4, +3, +2, +1, 0, −1 and −2, without the trapped one, (+2/+1) lies 0.82 eV above the valence-band top.", "The closed shell at a charge of 0 came out unstable beside a stable open one, from whose structure it wasn't started. So a lower form or spin of it may have been missed, and its energy and levels aren't settled. That charge may be the lowest in mid-gap, so the energy there isn't settled. With the Fermi level at the valence-band top, Ti on Sr's site and a distant vacancy of Ti together may cost less, so there this vacancy may turn into such a pair.", "These numbers aren't settled, and are only for information. The charges that came out stable are +1 and −2. With the Fermi level at the valence-band top, the formation energy came out at 4.24 eV at a charge of 0. Counted from the valence-band top, the runs put the level (+1/−2) at 0.97 eV. In mid-gap the formation energy came out at 3.31 eV.", "With the Fermi level at the valence-band top, the formation energy is 5.09 eV at a charge of −1. By these runs that charge is never stable.", "Only the nearest neighbours are listed, so longer bonds may be left out. HSE06 often makes so wide a gap too narrow, by a few tenths of an eV or, in the widest, by over 2 eV, so levels may lie further from one edge or both than is given, and one just inside the true gap may be missed. The edges' error also passes into the formation energies of charged states, and of those with a shallow or localised carrier.", "The remaining notes are on the crystal's structure and ground state.", "The crystal lies 35 meV per atom above another structure of this formula, one built by analogy with a form of Ba₅Ti₂N₆, in space group P-1."], "on_the_method": {"known_error": "This sort of defect wasn't checked systematically, but donors' levels deeper than 0.1 eV were 0.4 eV from measured ones on average, and anion vacancies' 0.6 eV; formation energies were 0.5 eV off for Schottky and Frenkel pairs, nearly all in halides, and a like calculation of neutral oxygen vacancies was 0.8 eV off."}}, "run_times": {"this_property": ["Our DFT code, r²SCAN single point (26 atoms, 24 k-points): 22 s on 4 vCPUs (Intel Xeon).", "Our DFT code, HSE06 single point with band energies (26 atoms, 30 k-points, bands at 1 k-point): 3.3 min on 32 vCPUs (Intel Xeon).", "Our DFT code, r²SCAN single point with band energies (26 atoms, 42 k-points, bands at 4 k-points): 16 s on 16 vCPUs (Intel Xeon).", "Our DFT code, r²SCAN DFPT Γ-point phonons, permittivity and Born charges with their ground state (26 atoms, 32 k-points, further k-points of its own for the field's response): 3.8 min on 16 vCPUs (Intel Xeon).", "pydefect, finite-size charge corrections, 53 runs: 1 to 8 s each on 4 vCPUs, summing to 2.5 min.", "Our DFT code, r²SCAN relaxation of a supercell's atoms, to compare its spins, 4 runs (77 atoms, 1 k-point): from 2.2 min (3 steps) to 13 min (spin-polarised, 5 steps) on 4 vCPUs (Intel Xeon), summing to 26 min.", "Its runs, timed or not, include those on the perfect crystal, and any on an element, but not those behind its hull of competing phases."]}}